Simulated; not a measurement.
{"formula": "Ag2V4O11", "space_group": "C2/m", "property": "large polarons", "method": {"name": "r²SCAN, by Fröhlich's model and Feynman's solution of it, from the band masses, the Born charges and the vibrations at Γ", "program": "dft", "known_error": "In our tests on six simple semiconductors and halides, the electrons' coupling lay within 20% of the value that follows from measurements in five (listed by Devreese, arXiv:cond-mat/0004497) and was half of it in CuCl (whose measured phonon we took from memory), and holes, edges of d or f bands and compounds of Pb, Bi or Po weren't tested."}, "notes": ["Masses are in electron masses, at the polar phonons' energy from each band edge, and α is the Fröhlich coupling. The model leaves out short-range forces, which can trap a carrier whatever its α.", "Here k is in the reciprocal vectors of the cell that is given.", "The remaining notes are on the crystal's structure and ground state.", "r²SCAN puts Cu's and Ag's filled d levels too high, so such a compound's gap is typically 0.8 to 1.5 eV too narrow, and can close."], "caution": "Some of these results are doubtful; see the notes after them.", "values": {"electron_frohlich_coupling": 3.11, "electron_polaron_binding_meV": 186, "electron_polaron_mass_m_e": null, "hole_frohlich_coupling": 3.3, "hole_polaron_binding_meV": 207, "hole_polaron_mass_m_e": 7.0, "mean_longitudinal_polar_phonon_meV": 61}, "structure": {"cell": {"a": 15.271, "b": 3.542, "c": 9.449, "beta": 127.24}, "sites": [["Ag", "4i", 0.1172, 0, 0.7261], ["V", "4i", 0.1461, 0, 0.15], ["V", "4i", 0.3663, 0, 0.5776], ["O", "2a", 0, 0, 0], ["O", "4i", 0.1652, 0, 0.4092], ["O", "4i", 0.1782, 0, 0.0172], ["O", "4i", 0.3187, 0, 0.3584], ["O", "4i", 0.3465, 0, 0.7819], ["O", "4i", 0.5005, 0, 0.3119]], "relaxed_in": "r²SCAN", "starting_structure": "a measured one from the Crystallography Open Database"}, "ground_state": {"method": "r²SCAN", "program": "dft", "energy_above_hull_meV_per_atom": 4, "magnetic_order": "none"}, "notes_on_the_results": {"notes": ["ε∞ is 6.47 and ε₀ is 33.7, and 1/ε∞ − 1/ε₀, as a mean over directions, is 0.120. The longitudinal polar modes that screen most lie between 21 and 116 meV. One mean stands for them only roughly.", "Electrons, at the zone-boundary point k = (0, 0, 0.5): the conductivity mass is 1.9, and α uses ⟨√m⟩² = 2.6. Summed over the polar modes, α is 3.11, and with a mean phonon of 57 meV the length √(ħ/2mω) is 5.0 Å. The polaron is bound by 186 meV, and its mass is 5.2. With the band's anisotropy, the coupling adds to the polaron's mass, to first order, as α = 4.65 would in a round band. By direction and band, the masses run from about 0.63 to 27 or more, so one mass stands for them only roughly. So heavy a carrier, with so short a length, may really be a small polaron, which this model doesn't describe. Many carriers would lie further from the edge than the band was followed, so the conductivity mass and the polaron's mass are rough. The band is no ellipsoid, and by a rough estimate its warping could change the polaron's mass by over a fifth. So the polaron's mass counts as no value.", "Holes, at a point near k = (1.01, 0.28, −0.47): the conductivity mass is 2.5, and α uses ⟨√m⟩² = 2.9. Summed over the polar modes, α is 3.30, and with a mean phonon of 60 meV the length √(ħ/2mω) is 4.7 Å. The polaron is bound by 207 meV, and its mass is 7.0. With the band's anisotropy, the coupling adds to the polaron's mass, to first order, as α = 4.41 would in a round band. By direction and band, the masses run from about 1.3 to 53 or more, so one mass stands for them only roughly. So heavy a carrier, with so short a length, may really be a small polaron, which this model doesn't describe. Many carriers would lie further from the edge than the band was followed, so the conductivity mass and the polaron's mass are rough. The band is no ellipsoid, and by a rough estimate its warping could change the polaron's mass by a tenth to a fifth. Another valley at a point near k = (0, 0.37, 0.01), 0.09 eV further from the gap, is left out.", "Each band within 0.12 eV of an edge is calculated out to 0.4 Å⁻¹ from it, and interpolated smoothly between the calculated directions. The conductivity mass is from the carriers' mean squared speed in those bands, by Boltzmann's weights. Their kT is set to two fifths of the phonons' energy, so that a parabolic band's current would be carried at that energy.", "For the coupling and the range of masses, a band is taken as a parabola in each direction, which understates α and the polaron's mass where it flattens further out. Where it doesn't reach the phonons' energy, the parabola is fitted where it comes nearest to that, and is rough. In the coupling, a split-off band counts by its Boltzmann factor at 300 K, or is left out if it's over 0.04 eV away and flat in some direction. A polaron's mass is the conductivity mass times the factor that Feynman's whole solution gives for the ellipsoid that best fits its band.", "With so narrow a calculated gap, ε∞ and a light band's mass can be far off, and the polarons' values with them."]}, "run_times": {"this_property": ["r²SCAN DFPT Γ-point phonons, permittivity and Born charges with their ground state (17 atoms, 120 k-points, further k-points of its own for the field's response): 73 s on 16 vCPUs (AMD EPYC).", "r²SCAN single point with band energies, 5 runs (17 atoms, 120 k-points): from 9 s (bands at 45 k-points) to 18 s (bands at 393 k-points) on 16 vCPUs (AMD EPYC), summing to 57 s.", "r²SCAN single point with band energies, 10 runs (17 atoms, 120 k-points): from 14 s to 63 s (both of those: bands at 15 k-points) on 4 vCPUs, summing to 4.9 min.", "Together these used 54 vCPU-minutes."]}}